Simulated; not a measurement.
{"formula": "ErTmAg2S4", "space_group": "P2/m", "property": "band gap", "method": {"name": "HSE06, without phonons or spin–orbit coupling", "program": "our DFT code", "known_error": "In our tests on 80 compounds of Cu or Ag, HSE06 missed the measured gap by 0.35 eV on average, and was usually too narrow."}, "notes": ["Real 4f levels can lie within the gap, and absorb light below it.", "Coordinates of k are in the reciprocal axes of the conventional cell.", "The remaining notes are on the crystal's structure and ground state.", "Er and Tm are calculated as trivalent, with their 4f electrons held in the core, so those moments and levels are left out. Their PAW files are pslibrary's, regenerated with an added f projector that was set by agreement with VASP.", "Tm's empty 4f level may really lie below the conduction band, and narrow the gap."], "caution": "The crystal's structure or ground state is in some doubt; see the notes after the results.", "structure": {"cell": {"a": 6.819, "b": 3.937, "c": 6.543, "beta": 110.32}, "sites": [["Ag", "1a", 0, 0, 0], ["Ag", "1e", 0.5, 0.5, 0], ["Er", "1f", 0, 0.5, 0.5], ["Tm", "1g", 0.5, 0, 0.5], ["S", "2n", 0.255, -0.5, 0.2617], ["S", "2m", 0.2472, 0, 0.7387]], "relaxed_in": "r²SCAN+rVV10", "starting_structure": "a calculated one from the Alexandria database"}, "values": {"band_gap_eV": 3.03, "gap_type": "indirect", "valence_top_at": "zone-boundary point k = (0, 0, 0.5)", "conduction_bottom_at": "zone-boundary point k = (0.5, 0.5, −0.5)", "least_direct_gap_eV": 3.11, "least_direct_gap_at": "zone-boundary point k = (0, 0, 0.5)"}, "ground_state": {"method": "r²SCAN+rVV10", "program": "our DFT code", "energy_above_hull_meV_per_atom": 23, "band_gap_eV": 2.36, "magnetic_order_without_4f_moments": "none"}, "notes_on_the_results": {"notes": ["The remaining notes are on the crystal's structure and ground state.", "The crystal's relaxation moved far from the starting structure."]}, "run_times": {"this_property": ["Our DFT code, HSE06 single point with band energies (8 atoms, 54 k-points, bands at 9 k-points): 1.9 min on 16 vCPUs (Intel Xeon)."]}}